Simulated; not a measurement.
{"formula": "CrO(PO4)", "space_group": "Pnma", "property": "Raman spectrum", "method": {"name": "harmonic modes at Γ, from force constants by displacements in r²SCAN+U, and Raman tensors by perturbation theory in PBEsol, with Placzek's formula for a powder's areas at 532 nm and 300 K, off resonance", "program": "The DFT code, with our own scripts for the modes, their symmetries and their areas", "known_error": "In our tests on 11 magnets with a gap, ten of them with a U, half of 62 measured Raman lines were met within 1.2%, and nine in ten within 3.8%."}, "notes": ["Strongest means of largest area. Widths aren't calculated, and a narrow line may stand taller.", "At third order the DFT code takes a magnet only in a GGA without a U, whose gap is usually far too narrow, and the response may then be several times too large. So the lines' areas, the permittivity and any longitudinal frequency are unsettled, and nothing that rests on them counts as a value.", "Only a few kinds of bond are examined in naming a mode's motion, so it may also stretch others.", "Scattering by magnons is left out.", "The remaining notes are on the crystal's structure and ground state.", "In our tests on oxides, the gap in r²SCAN with a U missed measured ones by 0.5 eV on average, and was about as often too wide as too narrow.", "r²SCAN+U can choose the wrong magnetic order, or give one to a crystal that really has none."], "caution": "Some of these results are doubtful; see the notes after them.", "structure": {"cell": {"a": 7.92, "b": 6.003, "c": 7.062}, "sites": [["Cr", "4c", 0.1891, 0.25, 0.2089], ["P", "4c", 0.3804, 0.25, 0.6081], ["O", "4c", 0.0514, 0.25, 0.9927], ["O", "4c", 0.2329, 0.25, 0.4685], ["O", "4c", 0.3688, 0.25, 0.1273], ["O", "8d", 0.1325, 0.5485, 0.2422]], "relaxed_in": "r²SCAN+U (U = 1 eV on Cr)", "starting_structure": "a calculated one from the Alexandria database"}, "values": {"lines_allowed_by_symmetry": 42, "strongest_line_cm-1": null, "strongest_line_percent_of_area": null, "strongest_line_efficiency_1e-9_per_cm_per_sr": null, "total_efficiency_1e-9_per_cm_per_sr": null, "lines": [{"frequency_cm-1": 72, "symmetry": "Ag", "area_percent_of_strongest": null, "kinetic_energy_and_motion": "O 50%, Cr 48%"}, {"frequency_cm-1": 89, "symmetry": "B3g", "area_percent_of_strongest": null, "kinetic_energy_and_motion": "O 95%"}, {"frequency_cm-1": 93, "symmetry": "B1g", "area_percent_of_strongest": null, "kinetic_energy_and_motion": "O 95%"}, {"frequency_cm-1": 115, "symmetry": "B2g", "area_percent_of_strongest": null, "kinetic_energy_and_motion": "O 80%, P 17%"}, {"frequency_cm-1": 128, "symmetry": "B3g", "area_percent_of_strongest": null, "kinetic_energy_and_motion": "O 58%, P 22%, Cr 20%"}, {"frequency_cm-1": 137, "symmetry": "B1g", "area_percent_of_strongest": null, "kinetic_energy_and_motion": "O 66%, Cr 31%"}, {"frequency_cm-1": 142, "symmetry": "Ag", "area_percent_of_strongest": null, "kinetic_energy_and_motion": "O 65%, P 30%"}, {"frequency_cm-1": 146, "symmetry": "B3g", "area_percent_of_strongest": null, "kinetic_energy_and_motion": "O 85%, Cr 15%"}, {"frequency_cm-1": 193, "symmetry": "B2g", "area_percent_of_strongest": null, "kinetic_energy_and_motion": "Cr 65%, O 35%"}, {"frequency_cm-1": 200, "symmetry": "B2g", "area_percent_of_strongest": null, "kinetic_energy_and_motion": "O 57%, Cr 24%, P 19%"}, {"frequency_cm-1": 220, "symmetry": "Ag", "area_percent_of_strongest": null, "kinetic_energy_and_motion": "O 75%, Cr 25%"}, {"frequency_cm-1": 253, "symmetry": "B1g", "area_percent_of_strongest": null, "kinetic_energy_and_motion": "O 82%, P 17%"}, {"frequency_cm-1": 286, "symmetry": "B2g", "area_percent_of_strongest": null, "kinetic_energy_and_motion": "O 98%"}, {"frequency_cm-1": 294, "symmetry": "B1g", "area_percent_of_strongest": null, "kinetic_energy_and_motion": "O 71%, Cr 16%"}, {"frequency_cm-1": 303, "symmetry": "Ag", "area_percent_of_strongest": null, "kinetic_energy_and_motion": "O 59%, Cr 28%"}, {"frequency_cm-1": 319, "symmetry": "Ag", "area_percent_of_strongest": null, "kinetic_energy_and_motion": "O 76%"}, {"frequency_cm-1": 325, "symmetry": "B2g", "area_percent_of_strongest": null, "kinetic_energy_and_motion": "O 71%, P 27%"}, {"frequency_cm-1": 328, "symmetry": "B3g", "area_percent_of_strongest": null, "kinetic_energy_and_motion": "O 80%"}, {"frequency_cm-1": 381, "symmetry": "Ag", "area_percent_of_strongest": null, "kinetic_energy_and_motion": "O 54%, Cr 31%"}, {"frequency_cm-1": 387, "symmetry": "B3g", "area_percent_of_strongest": null, "kinetic_energy_and_motion": "O 98%"}, {"frequency_cm-1": 391, "symmetry": "B1g", "area_percent_of_strongest": null, "kinetic_energy_and_motion": "O 98%"}, {"frequency_cm-1": 396, "symmetry": "B2g", "area_percent_of_strongest": null, "kinetic_energy_and_motion": "O 62%, Cr 31%"}, {"frequency_cm-1": 437, "symmetry": "Ag", "area_percent_of_strongest": null, "kinetic_energy_and_motion": "O 90%"}, {"frequency_cm-1": 457, "symmetry": "B2g", "area_percent_of_strongest": null, "kinetic_energy_and_motion": "O 69%, Cr 29%"}, {"frequency_cm-1": 469, "symmetry": "B1g", "area_percent_of_strongest": null, "kinetic_energy_and_motion": "O 87%"}, {"frequency_cm-1": 478, "symmetry": "B3g", "area_percent_of_strongest": null, "kinetic_energy_and_motion": "O 83%, Cr 16%"}, {"frequency_cm-1": 572, "symmetry": "B3g", "area_percent_of_strongest": null, "kinetic_energy_and_motion": "O 42%, Cr 29%, P 28%"}, {"frequency_cm-1": 572, "symmetry": "B1g", "area_percent_of_strongest": null, "kinetic_energy_and_motion": "O 44%, Cr 32%, P 24%"}, {"frequency_cm-1": 606, "symmetry": "B2g", "area_percent_of_strongest": null, "kinetic_energy_and_motion": "O 63%, P 35%"}, {"frequency_cm-1": 612, "symmetry": "Ag", "area_percent_of_strongest": null, "kinetic_energy_and_motion": "O 68%, P 26%"}, {"frequency_cm-1": 632, "symmetry": "Ag", "area_percent_of_strongest": null, "kinetic_energy_and_motion": "O 58%, P 29%"}, {"frequency_cm-1": 663, "symmetry": "B2g", "area_percent_of_strongest": null, "kinetic_energy_and_motion": "O 61%, P 26%"}, {"frequency_cm-1": 951, "symmetry": "B3g", "area_percent_of_strongest": null, "kinetic_energy_and_motion": "O 60%, P 40%; stretches P–O"}, {"frequency_cm-1": 955, "symmetry": "B1g", "area_percent_of_strongest": null, "kinetic_energy_and_motion": "O 58%, P 41%; stretches P–O"}, {"frequency_cm-1": 995, "symmetry": "Ag", "area_percent_of_strongest": null, "kinetic_energy_and_motion": "O 64%, P 36%; stretches P–O"}, {"frequency_cm-1": 1010, "symmetry": "Ag", "area_percent_of_strongest": null, "kinetic_energy_and_motion": "O 66%, P 34%; stretches P–O"}, {"frequency_cm-1": 1015, "symmetry": "B2g", "area_percent_of_strongest": null, "kinetic_energy_and_motion": "O 64%, P 36%; stretches P–O"}, {"frequency_cm-1": 1030, "symmetry": "B2g", "area_percent_of_strongest": null, "kinetic_energy_and_motion": "O 95%; stretches P–O"}, {"frequency_cm-1": 1058, "symmetry": "Ag", "area_percent_of_strongest": null, "kinetic_energy_and_motion": "O 98%; stretches P–O"}, {"frequency_cm-1": 1074, "symmetry": "Ag", "area_percent_of_strongest": null, "kinetic_energy_and_motion": "O 77%, Cr 22%; stretches Cr–O"}, {"frequency_cm-1": 1086, "symmetry": "B2g", "area_percent_of_strongest": null, "kinetic_energy_and_motion": "O 72%, Cr 18%; stretches Cr–O and P–O"}, {"frequency_cm-1": 1138, "symmetry": "B2g", "area_percent_of_strongest": null, "kinetic_energy_and_motion": "O 72%, P 20%; stretches P–O"}], "optical_modes_by_where_symmetry_allows_them": {"Raman": "13Ag + 8B1g + 13B2g + 8B3g", "infrared": "12B1u + 7B2u + 12B3u", "neither Raman nor infrared": "8Au"}, "mean_electronic_permittivity_in_PBEsol": null}, "ground_state": {"method": "r²SCAN+U", "program": "dft", "energy_above_hull_meV_per_atom": 32, "magnetic_order": "antiferromagnetic"}, "notes_on_the_results": {"notes": ["Those differ slightly, which adds to the error of any difference between the runs, and can by itself fail a check.", "By the unsettled areas, the line of largest area, at 1074 cm⁻¹ and of symmetry Ag, has an efficiency of 991 × 10⁻⁹ per cm and steradian, and 19% of the area of all the lines. Together, they have 5155 × 10⁻⁹ per cm and steradian.", "The line at 72 cm⁻¹ is 77% as strong as the strongest, so the calculation's error could make them change places.", "In the vibration at 1074 cm⁻¹, with the largest move of an atom taken as 0.1 Å, the first-order changes of length include +0.01 to +0.04 Å for P–O (1.53 to 1.54 Å long) and +0.13 Å for Cr–O (1.53 Å long).", "For the three strongest lines by the unsettled areas, the sites with at least 15% of the kinetic energy are: O3 (65%) and Cr (22%) in the Ag line at 1074 cm⁻¹; Cr (48%) and O3 (17%) in the Ag line at 72 cm⁻¹; O4 (37%), O2 (26%) and O1 (25%) in the Ag line at 1058 cm⁻¹. An element's sites are numbered in the structure's order.", "With a least direct gap of only 0.91 eV in PBEsol, the Raman strengths are rough, and in our test a gap of 1.2 eV gave ZnO the wrong strongest line. They grow fast as a gap narrows, so any error in the gap shows in them, and a laser of 2.33 eV that is near the real gap, or above it, gives other strengths, by resonance.", "A separate calculation of its harmonic spectrum, by frozen waves, found no imaginary mode at its own wavevectors.", "The remaining notes are on the crystal's structure and ground state.", "Another structure of this formula, one from the Materials Project in space group P4/n, lies 6 meV per atom below the crystal."]}, "run_times": {"this_property": ["r²SCAN+U finite-difference Γ-point phonons with their ground state (28 atoms, 48 k-points, spin-polarised): 12 min on 16 vCPUs (AMD EPYC).", "PBEsol single point (28 atoms, 36 k-points, spin-polarised): 19 s on 4 vCPUs (AMD EPYC).", "PBEsol DFPT Raman tensors and χ⁽²⁾ with their ground state (28 atoms, 48 k-points, 4×4×4 k-mesh for the field's response in a reduced basis, spin-polarised): 39 min on 16 vCPUs (Intel Xeon).", "PBEsol single point (28 atoms, 36 k-points, spin-polarised): 27 s on 4 vCPUs (AMD EPYC).", "PBEsol single point (28 atoms, 120 k-points, spin-polarised): 47 s on 16 vCPUs (Intel Xeon).", "PBEsol single point with band energies, 2 runs (28 atoms, 120 k-points, spin-polarised): 80 s (bands at 4 k-points) and 1.8 min (bands at 90 k-points) on 16 vCPUs (Intel Xeon).", "Together these used 15 vCPU-hours."]}}